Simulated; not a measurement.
{"formula": "V2RhPt3", "space_group": "Pmm2", "property": "magnetic moments under pressure", "method": {"name": "r²SCAN, from cells of slightly less and more volume with the shape and atoms relaxed, at 0 K", "program": "dft", "known_error": "In our tests of r²SCAN on three strongly magnetic metals, the net moment's fall with pressure was within 12% of the measured one in two of them, but three times too small in YFe₂, and in 29 crystals whose d ln m/d ln V was 1 or more, another meta-GGA found no magnetic order in half, and typically differed by a factor of two in the rest."}, "notes": ["The values leave out spin–orbit coupling."], "caution": "The crystal's structure or ground state is in some doubt; see the notes after the results.", "values": {"log_moment_slope_with_log_volume": 4.78, "hydrostatic_bulk_modulus_GPa": 249}, "structure": {"cell": {"a": 2.717, "b": 3.75, "c": 8.398}, "sites": [["V", "1a", 0, 0, 0], ["V", "1d", 0.5, 0.5, 0.4886], ["Rh", "1a", 0, 0, 0.3376], ["Pt", "1a", 0, 0, 0.6542], ["Pt", "1d", 0.5, 0.5, 0.1636], ["Pt", "1d", 0.5, 0.5, 0.8382]], "relaxed_in": "r²SCAN", "starting_structure": "a calculated one from the Open Quantum Materials Database"}, "ground_state": {"method": "r²SCAN", "program": "dft", "energy_above_hull_meV_per_atom": 34, "magnetic_order": "antiferromagnetic"}, "notes_on_the_results": {"notes": ["With 2% less and more volume (steps of 0.02 in ln V), and the shape and atoms relaxed, in the same magnetic order, the pressure changes by +5.23 and −4.71 GPa, which is a bulk modulus of 249 GPa. Each 1% of volume changes a by 0.32%, b by 0.28% and c by 0.40%.", "The integral of the spin density's size, which is 0.24 μB per atom, changes by −9.84% when squeezed and by +9.30% when stretched, so d ln m/d ln V is 4.78.", "The remaining notes are on the crystal's structure and ground state.", "Only some starts reach its moments, and DFT often gives such a metal moments that the real one lacks, so this one's may not be real."]}, "run_times": {"this_property": ["r²SCAN relaxation in a fixed cell, 8 runs (12 atoms, 504 k-points, spin-polarised): from 48 s (2 steps) to 4.9 min (4 steps) on 16 vCPUs, summing to 15 min."]}}